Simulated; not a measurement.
{"formula": "Ba2YCu3O7", "space_group": "Pmmm", "property": "relaxed structure and ground state", "method": {"name": "vdW-DF2", "program": "VASP 6.6.1", "in_general": "The crystal is relaxed with density functional theory in VASP, a plane-wave PAW code, using vdW-DF2, a nonlocal van der Waals functional, with spin. DFT starts from a learned potential's guess (PET-MAD or PET-OMat) where that lies near the starting structure, and from the starting structure too where the guess goes far. A few collinear magnetic orders are tried wherever a moment survives, and the relaxation keeps the starting symmetry unless such an order lowers it. All this is at 0 K, for perfectly ordered crystals, without zero-point energy, spin–orbit coupling or a Hubbard U. VASP gives the energies, forces and stresses, and our own optimiser moves the atoms and the cell, with the stress corrected for the finite cutoff."}, "values": {"volume_Å3_per_atom": 14.55, "density_g_per_cm3": 5.85, "formation_energy_eV_per_atom": -2.128, "band_gap_eV": 0.0, "magnetic_order": "none"}, "structure": {"cell": {"a": 3.888, "b": 4.018, "c": 12.108}, "sites": [["Ba", "2q", 0, 0, 0.3194], ["Y", "1a", 0, 0, 0], ["Cu", "1h", 0.5, 0.5, 0.5], ["Cu", "2t", 0.5, 0.5, 0.1458], ["O", "1d", 0.5, 0, 0.5], ["O", "2r", 0, 0.5, 0.1174], ["O", "2s", 0.5, 0, 0.1206], ["O", "2t", 0.5, 0.5, 0.3418]], "relaxed_in": "vdW-DF2", "starting_structure": "a measured one from the Crystallography Open Database", "before_relaxation": {"space_group": "Pmmm", "cell": {"a": 3.814, "b": 3.881, "c": 11.639}, "sites": [["Ba", "2q", 0, 0, 0.3173], ["Y", "1a", 0, 0, 0], ["Cu", "1h", 0.5, 0.5, 0.5], ["Cu", "2t", 0.5, 0.5, 0.1455], ["O", "1d", 0.5, 0, 0.5], ["O", "2r", 0, 0.5, 0.1225], ["O", "2s", 0.5, 0, 0.123], ["O", "2t", 0.5, 0.5, 0.3412]]}}, "measured": ["Measured at an unlisted temperature: a = 3.814 Å, b = 3.881 Å and c = 11.639 Å (Capponi et al., Europhysics Letters (EPL), 1987; COD 1001455). The relaxed volume is 9.8% larger. In the measured cell, the relaxed fractional coordinates put every atom within 0.06 Å of its measured place."], "notes_on_the_results": {"notes": ["Relaxed Ba₂YCu₃O₇: space group Pmmm, 13 atoms in the primitive cell, 14.55 Å³ per atom, 5.85 g/cm³", "Neighbours: Ba has 10 O at 2.81 to 3.17 Å. Y has 8 O (4 at 2.43 and 4 at 2.46 Å) [YO₈ cube]. Cu1 has 4 O (2 at 1.91 and 2 at 2.01 Å) [CuO₄ square]. Cu2 has 5 O (2 at 1.97, 2 at 2.03 and 1 at 2.37 Å) [CuO₅ square pyramid]. O1 has 2 Cu at 2.01 Å (180° apart) and 4 Ba at 2.93 Å. O2 and O3 have 2 Cu at 1.97 to 2.03 Å (160 to 163° apart), 2 Y at 2.43 to 2.46 Å and 2 Ba at 3.09 to 3.17 Å. O4 has 2 Cu at 1.91 and 2.37 Å (180° apart) and 4 Ba at 2.81 Å. The shortest Y–Cu distance is 3.31 Å, Ba–Cu 3.50 Å, Cu–Cu 3.53 Å, Ba–Y 3.87 Å, Ba–Ba 3.89 Å and Y–Y 3.89 Å.", "Formation energy: −2.128 eV per atom, from bcc Ba (space group Im-3m), hcp Y (space group P6_3/mmc), fcc Cu (space group Fm-3m) and O₂ molecules.", "Magnetism: no moments. No lower state came from starting with parallel or opposed spins. The first, coarse run had moments, which died in the relaxation.", "Band gap (vdW-DF2): none, so it is a metal. The density of states at the Fermi level, averaged over about 0.1 eV, is 0.36 per eV per atom."]}, "run_times": {"this_calculation": ["VASP, vdW-DF2 single point, 8 runs (13 atoms): from 64 s (80 k-points, light settings) to 5.2 min (80 k-points, spin-polarised, light settings) on 16 vCPUs (AMD EPYC), summing to 20 min.", "VASP, vdW-DF2 single point, 4 runs (26 atoms, spin-polarised, light settings): from 2.6 min (40 k-points) to 13 min (48 k-points) on 32 vCPUs (AMD EPYC), summing to 25 min.", "The learned potential PET-OMat, finite-difference Hessian to precondition DFT's relaxation, 2 runs (13 atoms): 8 to 12 s each on 4 vCPUs (AMD EPYC).", "VASP, vdW-DF2 relaxation, 2 runs (13 atoms, 112 k-points, spin-polarised): 18 min (4 steps) and 22 min (5 steps) on 16 vCPUs (AMD EPYC).", "VASP, vdW-DF2 single point with band energies (13 atoms, 270 k-points, bands at 140 k-points): 4.4 min on 16 vCPUs (AMD EPYC).", "Together these used 30 vCPU-hours."]}}